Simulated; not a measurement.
{"formula": "TlAuPaTe4", "space_group": "P2_1/m", "property": "Bader charges", "method": {"name": "r²SCAN+rVV10, with Bader's analysis of the density", "program": "our DFT code", "known_error": "In our tests on over 100 crystals, our DFT code's and VASP's mean charges of an element differed by 0.01 e in the median, and by about 0.3 e at most, in perchlorates, where our DFT code's match a calculation with all the electrons."}, "notes": ["Sites are numbered by element in the order of the structure's list, and are given only where an element's atoms differ by 0.05 e or more.", "A Bader charge is not an oxidation state: in a salt it's usually smaller, and in an alloy it also counts how the atoms share the space.", "Our own script averages the atoms' charges, and gives any maximum of the density on a bond between two like atoms of a non-metal or metalloid to those atoms.", "Electrons between the atoms, as in an electride, count as an atom's unless the density has a maximum there.", "The values leave out spin–orbit coupling.", "The remaining notes are on the crystal's structure and ground state.", "Few compounds of Pa have been made, so a missing competing phase is likelier than usual.", "DFT can miss strong correlation in the 5f bands of protactinium, so the real states at the Fermi level may be quite different."], "values": {"mean_charges_e": {"Tl": 0.53, "Au": -0.39, "Pa": 1.86, "Te": -0.5}, "charges_of_unlike_sites_e": {"Te1": -0.47, "Te2": -0.6, "Te3": -0.46}, "mean_basin_volumes_Å3": {"Tl": 30.9, "Au": 23.8, "Pa": 21.9, "Te": 34.4}}, "structure": {"cell": {"a": 7.567, "b": 6.232, "c": 9.784, "beta": 111.84}, "sites": [["Tl", "2e", 0.2161, 0.25, 0.0576], ["Au", "2e", 0.7237, 0.25, 0.6881], ["Pa", "2e", 0.2781, 0.25, 0.5646], ["Te", "2e", 0.5578, 0.25, 0.8821], ["Te", "2e", 0.5572, 0.25, 0.3912], ["Te", "4f", 0.0369, 0.508, 0.7087]], "relaxed_in": "r²SCAN+rVV10", "starting_structure": "a calculated one from the Alexandria database"}, "ground_state": {"method": "r²SCAN+rVV10", "program": "our DFT code", "energy_above_hull_meV_per_atom": 32, "magnetic_order": "none"}, "notes_on_the_results": {"notes": ["The remaining notes are on the crystal's structure and ground state.", "Spin–orbit coupling takes the ground state's density of states at the Fermi level from 0.23 to 0.39 per eV per atom."]}, "run_times": {"this_property": ["Our DFT code, r²SCAN+rVV10 single point with Bader charges (14 atoms, 216 k-points): 87 s on 16 vCPUs (Intel Xeon)."]}}